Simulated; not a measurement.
{"formula": "C37H28O4", "space_group": "I-4", "property": "relaxed structure and formation energy", "method": {"name": "r²SCAN+rVV10", "program": "dft", "known_error": "On molecular and organic crystals with hydrogen in our tests, none with a Hubbard U, it put 14 formation energies 0.1 eV per atom below their measured enthalpies, and made volumes 5% too small, on average. Its competing phases and elements may have used any of our builds. Put on one zero, their energies agreed within 0.13 meV per atom in nine of ten, but about one magnetic run in fifty ended in another state."}, "notes": ["The hull is built from a list of measured and predicted phases of these elements, in the same method. Most of those were relaxed by a learned potential and then loosely by DFT, which in a few left the potential's cell as it was.", "The formation energy leaves out zero-point energy, which matters with so much hydrogen.", "The cohesive energy is relative to free atoms, and not to free molecules.", "An organic compound can lie far above the hull and still keep, since its bonds change only over high barriers.", "The groups are judged by their atoms' distances, and leave out bonds to metals.", "A label such as C1 counts that element's sites, in the structure's order.", "The formation energy is relative to graphite, H₂ molecules and O₂ molecules.", "Our list of phases has no other structure of this formula, so none was compared.", "In a crystal of molecules, the gap in r²SCAN+rVV10 was typically 35 to 45% narrower than by G₀W₀ in our tests."], "structure": {"cell": {"a": 12.924, "c": 8.466}, "sites": [["C", "2a", 0, 0, 0], ["C", "8g", 0.0244, 0.3234, 0.1485], ["C", "8g", 0.0119, 0.9042, 0.8961], ["C", "8g", 0.0152, 0.2633, 0.6881], ["C", "8g", 0.0364, 0.3487, 0.5946], ["C", "8g", 0.0522, 0.6542, 0.0742], ["C", "8g", 0.0891, 0.1852, 0.7036], ["C", "8g", 0.1311, 0.3581, 0.5152], ["C", "8g", 0.1826, 0.1915, 0.6205], ["C", "8g", 0.2035, 0.2771, 0.5281], ["H", "8g", 0.0213, 0.591, 0.5822], ["H", "8g", 0.017, 0.8345, 0.9685], ["H", "8g", 0.0583, 0.7412, 0.7487], ["H", "8g", 0.0905, 0.305, 0.2179], ["H", "8g", 0.0817, 0.9116, 0.8236], ["H", "8g", 0.1287, 0.7623, 0.3682], ["H", "8g", 0.2174, 0.7765, 0.0346], ["O", "8g", 0.0776, 0.1011, 0.7968]], "relaxed_in": "r²SCAN+rVV10", "before_relaxation": {"source": "a measured one from the Crystallography Open Database", "space_group": "I-4", "cell": {"a": 13.12, "c": 8.881}, "sites": [["C", "2a", 0, 0, 0], ["C", "8g", 0.0067, 0.3349, 0.1406], ["C", "8g", 0.0108, 0.9053, 0.9019], ["C", "8g", 0.0164, 0.2597, 0.7004], ["C", "8g", 0.0362, 0.341, 0.6064], ["C", "8g", 0.0658, 0.6467, 0.0675], ["C", "8g", 0.0864, 0.1816, 0.7127], ["C", "8g", 0.1249, 0.3463, 0.5237], ["C", "8g", 0.1748, 0.1856, 0.6272], ["C", "8g", 0.1943, 0.2664, 0.5338], ["H", "8g", 0.0113, 0.6066, 0.5988], ["H", "8g", 0.0146, 0.8449, 0.9644], ["H", "8g", 0.0439, 0.7425, 0.7553], ["H", "8g", 0.0598, 0.32, 0.212], ["H", "8g", 0.0725, 0.9095, 0.8421], ["H", "8g", 0.1325, 0.7784, 0.3667], ["H", "8g", 0.2322, 0.7539, 0.0229], ["O", "8g", 0.0765, 0.0998, 0.8058]]}}, "values": {"formation_energy_eV_per_atom": 0.044, "energy_above_hull_meV_per_atom": 323, "cohesive_energy_eV_per_atom": 5.2, "band_gap_eV": 3.56, "gap_is_direct": false, "least_direct_gap_eV": 3.58, "density_g_per_cm3": 1.26, "volume_Å3_per_atom": 10.25, "magnetic_order": "none", "covalent_groups_of_non_metals_per_formula_unit": {"C37H28O4": 1}, "dimensions_of_bonding": 0, "is_polar": false, "nearest_neighbours_Å": {"C–H": 1.06, "C–C": 1.21, "C–O": 1.35}, "neighbours": {"C1": "4 C at 1.53 Å", "C2": "1 H at 1.06 Å and 1 C at 1.21 Å", "C3": "2 H at 1.09 and 1.10 Å (110° apart), 1 O at 1.43 Å and 1 C at 1.53 Å (O–C–C 107°)", "C4, C5, C9 and C10": "1 H at 1.08 Å and 2 C at 1.38 to 1.41 Å (C–C–C 120 to 121°)", "C6": "2 C at 1.21 and 1.42 Å (178° apart)", "C7": "1 O at 1.35 Å and 2 C at 1.40 Å", "C8": "3 C (1 at 1.40, 1 at 1.41 and 1 at 1.42 Å)", "H1, H2, H3, H4, H5, H6 and H7": "1 C at 1.06 to 1.10 Å", "O": "2 C at 1.35 and 1.43 Å (118° apart)"}, "lowest_mixture_of_other_formulas": [{"formula": "C", "share_of_atoms": 0.464}, {"formula": "CH4", "space_group": "I-43m", "share_of_atoms": 0.362, "formation_energy_eV_per_atom": -0.258, "structure_is_from": "the Materials Project"}, {"formula": "H2O", "space_group": "R-3", "share_of_atoms": 0.174, "formation_energy_eV_per_atom": -1.067, "structure_is_from": "the Materials Project"}], "energy_above_that_mixture_meV_per_atom": 323}, "measured": ["Measured at an unlisted temperature: a = 13.120 Å and c = 8.881 Å (Cryst. Growth & Design, 2006; COD 4500064). The relaxed volume is 7.5% smaller. In the measured cell, the relaxed fractional coordinates put every atom but H within 0.29 Å of its measured place, and every H within 0.46 Å. A measured place of H is often rough, above all where it was found with X-rays, which hardly see H and put it too near the atom that it is bonded to. One C atom's nearest C in the measured crystal lies at 1.18 Å, and in the relaxed one those two lie 1.21 Å apart. Either the calculation or the measurement may be at fault, since published coordinates are often much less sure than the cell."], "notes_on_the_results": {"notes": ["DFT reaches this structure both by itself and after a learned potential has taken the relaxation's first steps. No distortion of lower symmetry was looked for, except any that an order of spins or orbitals brings, so the crystal may be unstable against one.", "Its volume ends 7% smaller than in the measured structure from which it began. The calculation leaves out thermal and zero-point expansion.", "The strongest bonds, judged by their lengths, form separate C₃₇H₂₈O₄ groups, and the shortest contact between those is H–H at 2.42 Å. Between atoms other than H it is C–C at 3.30 Å.", "No moments survive from a start with parallel spins.", "The band gap is indirect, from a point near k = (0, 0, 0.63) to the zone-boundary point k = (1, 0, 0). At their nearest, the two edges' k-points lie 0.28 Å⁻¹ apart. The least direct gap lies at a point near k = (1, 0, 0.27). Here k is in the reciprocal axes of the conventional cell."]}, "run_times": {"relaxation_and_ground_state": ["The learned potential PET-MAD, first guess at the structure, which DFT may not use (69 atoms): 38 s on 4 vCPUs (AMD EPYC).", "r²SCAN+rVV10 single point, 2 runs (69 atoms, 3×3×3 k-mesh, spin-polarised): 21 to 23 s each on 16 vCPUs (AMD EPYC).", "r²SCAN+rVV10 relaxation, 5 runs (69 atoms): from 12 s (3×3×3 k-mesh, 3 steps) to 57 s (3×3×3 k-mesh, 16 steps) on 16 vCPUs (AMD EPYC), summing to 2.1 min.", "r²SCAN+rVV10 single point with band energies, 2 runs (69 atoms, 3×3×3 k-mesh): 15 s (bands at 9 k-points) and 31 s (bands at 27 k-points) on 16 vCPUs (AMD EPYC).", "Together these used 60 vCPU-minutes."]}}